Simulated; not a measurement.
{"formula": "ScTiRu2", "space_group": "Fm-3m", "property": "plasma frequency and Fermi velocity", "method": {"name": "r²SCAN", "program": "The DFT code and BoltzTraP2 26.3.1", "known_error": "In our tests on 28 metals, its plasma frequencies missed the measured ones by 13% in the median and were mostly too high, most of all in the magnets Fe and FeSn, at 1.7 and 2.6 times the measured."}, "notes": ["BoltzTraP2 interpolated the bands from 120 irreducible k-points. The sums over the Fermi surface are at 300 K, without spin–orbit coupling. The plasma frequency is Drude's, unscreened. All electrons are taken to have one mean free path λ, which isn't calculated. Correlations that make electrons heavier are left out."], "structure": {"cell": {"a": 6.248}, "sites": [["Sc", "4a", 0, 0, 0], ["Ti", "4b", 0.5, 0.5, 0.5], ["Ru", "8c", 0.25, 0.25, 0.25]], "relaxed_in": "r²SCAN", "starting_structure": "a calculated one from the Materials Project"}, "values": {"plasma_frequency_eV": 6.28, "rms_fermi_velocity_1e5_m_per_s": 6.81, "resistivity_times_mean_free_path_1e-16_ohm_m2": 9.34}, "ground_state": {"method": "r²SCAN", "program": "dft", "energy_above_hull_meV_per_atom": 23, "magnetic_order": "none"}, "notes_on_the_results": {"notes": ["On their own k-mesh, these sums have 0.50 states per eV and atom at the Fermi level.", "The remaining notes are on the crystal's structure and ground state.", "The crystal lies 23 meV per atom above another structure of this formula, one from OQMD in space group P4/mmm."]}, "run_times": {"this_property": ["r²SCAN single point with band energies, 3 runs (4 atoms, 9×9×9 k-mesh): from 6 s (bands at 56 k-points) to 13 s (bands at 320 k-points) on 4 vCPUs (AMD EPYC), summing to 25 s.", "BoltzTraP2, band interpolation and Boltzmann transport, 2 runs (4 atoms, 3 bands): 9 s (56 irreducible k-points) and 10 s (120 irreducible k-points) on 4 vCPUs (AMD EPYC).", "Together these used 2.9 vCPU-minutes."]}}